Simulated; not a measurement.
{"formula": "Cu2MnIn", "space_group": "Fm-3m", "property": "optical response and colour of a metal", "method": {"name": "r²SCAN", "program": "dft", "known_error": "In our tests on 21 metals, its reflectance near 633 nm missed the measured one by 4 percentage points in the median, but by 19 to 28 in copper, TiN and AuAl₂, and in an earlier test by 38 in VN."}, "notes": ["The spectrum is that of independent particles, without local fields or spin–orbit coupling. The free electrons' damping isn't calculated, but taken as 0.1 eV. The transitions between bands are smeared by 0.1 eV, and their lifetimes, which would smooth peaks and dips, are left out.", "A reflectance is a flat surface's at normal incidence, and the colour is that of its mirror reflection in daylight. They and ε are means over polarisations. The film is free-standing and has that mean ε, and the sunlight is AM1.5G. The sphere is far smaller than the wavelength, and a value for a range is a mean over photon energy. The dip is the lowest clear local minimum from 390 to 750 nm, and its place is only rough.", "r²SCAN puts the filled d bands of Cu too high, so any transitions from them begin too low, in a true metal by some tenths of an eV. These are the figures of the magnetic order that is given, and can change much with that order. The plasma energy and colour can be far off if the moments are false.", "The lowest plasmon is taken as the first energy at which ε₁ rises through zero with an ε₂ under 2, or under 5 if that zero is sharp. The strongest peak of energy loss can lie far higher.", "The remaining notes are on the crystal's structure and ground state.", "r²SCAN can give a metal moments that are too large, or that the real one lacks, and can choose the wrong order."], "values": {"unscreened_plasma_energy_of_free_electrons_eV": 7.17, "lowest_plasmon_eV": 2.27, "interband_onset_eV": null, "width_of_clear_window_above_plasmon_eV": 0.0, "reflectance_percent": {"450 nm": 37, "550 nm": 33, "633 nm": 67, "650 nm": 70}, "permittivity_at_633_nm": {"ε1": -7.8, "ε2": 6.7}, "dip_in_reflectance": {"wavelength_nm": 530, "reflectance_percent": 27}, "interband_ε2": {"0.5 eV": 15, "0.75 eV": 7.9, "1 eV": 6.0, "1.25 eV": 7.9, "1.5 eV": 22, "2 eV": 5.6, "3 eV": 11, "5 eV": 8.4}, "plasmonic_quality_−ε1/ε2_at_633_nm": 1.2, "colour_CIELAB": {"L*": 71, "a*": 25, "b*": 7, "C*": 26}, "sunlight_absorbed_by_an_opaque_piece_percent": 35, "daylight_through_a_10_nm_film_percent": 55, "absorption_of_a_small_sphere_in_water_um2_per_um3": {"400 to 700 nm": 22, "700 to 1350 nm": 5.2}, "mean_interband_ε2_from_800_to_2500_nm": 11}, "structure": {"cell": {"a": 6.171}, "sites": [["Cu", "8c", 0.25, 0.25, 0.25], ["Mn", "4a", 0, 0, 0], ["In", "4b", 0.5, 0.5, 0.5]], "relaxed_in": "r²SCAN", "starting_structure": "a measured one from the Crystallography Open Database"}, "ground_state": {"method": "r²SCAN", "program": "dft", "energy_above_hull_meV_per_atom": 25, "magnetic_order": "ferromagnetic"}, "notes_on_the_results": {"notes": ["With the transitions between bands, the lowest plasmon lies at 2.27 eV, where the mean ε₁ rises through zero and ε₂, with the free electrons' part, is 4.9. With such a loss a zero counts only if its width is under a fifth of its energy, and this one's is 0.37 eV.", "Up to 8 eV, the mean ε₂ of the transitions between bands has local peaks of 22 at 1.5 eV and 17 at 3.4 eV. It is already over 1 at 0.3 eV, the lowest energy that is looked at, so no onset is given. It is over 1 at the plasmon, so no clear window, in which it would stay under 1, opens there.", "Between 0.5 and 5 eV, a small sphere of it in water absorbs with its most prominent peak at 2.16 eV, where its cross-section for each volume is 45 μm² per μm³ and ε is −2.9 + 5.1i. By 5 eV that cross-section has risen further, to 64. The sphere's plasmon needs ε₁ near −3.5 and a small ε₂."]}, "run_times": {"this_property": ["r²SCAN single point with independent-particle optics (4 atoms, 15×15×15 k-mesh, 24 empty bands, spin-polarised): 4.7 min on 4 vCPUs (AMD EPYC)."]}}